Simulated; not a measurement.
{"formula": "Ca2SiO3(OH)2", "space_group": "Pbca", "property": "relaxed structure and formation energy", "method": {"name": "r²SCAN", "program": "dft", "known_error": "On oxides and halides in our tests, it missed measured formation enthalpies by 0.07 eV per atom and volumes by 1% on average. Its competing phases and elements may have used any of our builds. Put on one zero, their energies agreed within 0.13 meV per atom in nine of ten, but about one magnetic run in fifty ended in another state."}, "notes": ["The hull is built from a list of measured and predicted phases of these elements, in the same method. Most of those were relaxed by a learned potential and then loosely by DFT, which in a few left the potential's cell as it was.", "The formation energy leaves out zero-point energy, which matters with so much hydrogen.", "A label such as Ca1 counts that element's sites, in the structure's order.", "Our list of phases has no other structure of this formula, so none was compared.", "The gap in r²SCAN is typically 20 to 30% too narrow, by our tests."], "structure": {"cell": {"a": 9.169, "b": 10.652, "c": 9.439}, "sites": [["Ca", "8c", 0.0054, 0.1117, 0.1546], ["Ca", "8c", 0.1695, 0.0688, 0.5164], ["H", "8c", 0.0587, 0.6204, 0.7614], ["H", "8c", 0.1002, 0.6766, 0.0688], ["Si", "8c", 0.2133, 0.1594, 0.8317], ["O", "8c", 0.0476, 0.6046, 0.1051], ["O", "8c", 0.0992, 0.1909, 0.7054], ["O", "8c", 0.1382, 0.0645, 0.9453], ["O", "8c", 0.1529, 0.5726, 0.7521], ["O", "8c", 0.2066, 0.7207, 0.4]], "relaxed_in": "r²SCAN", "before_relaxation": {"source": "a measured one from the Crystallography Open Database", "space_group": "Pbca", "cell": {"a": 9.179, "b": 10.666, "c": 9.487}, "sites": [["Ca", "8c", 0.0058, 0.1112, 0.1543], ["Ca", "8c", 0.1696, 0.0686, 0.5158], ["H", "8c", 0.062, 0.61, 0.762], ["H", "8c", 0.087, 0.661, 0.094], ["Si", "8c", 0.2129, 0.1597, 0.8307], ["O", "8c", 0.0475, 0.6038, 0.106], ["O", "8c", 0.0994, 0.1904, 0.7042], ["O", "8c", 0.1383, 0.065, 0.9439], ["O", "8c", 0.1542, 0.5728, 0.7507], ["O", "8c", 0.2077, 0.7203, 0.3982]]}}, "values": {"formation_energy_eV_per_atom": -2.654, "energy_above_hull_meV_per_atom": 0, "cohesive_energy_eV_per_atom": 5.42, "band_gap_eV": 5.42, "gap_is_direct": true, "least_direct_gap_eV": 5.42, "density_g_per_cm3": 2.74, "volume_Å3_per_atom": 11.52, "magnetic_order": "none", "dimensions_of_bonding": 3, "is_polar": false, "nearest_neighbours_Å": {"H–O": 0.97, "Si–O": 1.61, "Ca–O": 2.26}, "neighbours": {"Ca1": "6 O at 2.32 to 2.56 Å", "Ca2": "7 O (5 at 2.26 to 2.36 and 2 at 2.76 to 2.92 Å) [distorted CaO₇ pentagonal bipyramid]", "H1": "1 O at 1.01 Å, facing 1 O at 1.66 Å (O–H···O 173°)", "H2": "1 O at 0.97 Å, facing 1 O at 2.17 Å (O–H···O 152°)", "Si": "4 O at 1.61 to 1.71 Å [SiO₄ tetrahedron, angles 105 to 115°]", "O1": "1 H at 0.97 Å and 3 Ca (2 at 2.32 and 1 at 2.33 Å)", "O2 and O5": "1 Si at 1.61 to 1.62 Å and 2 Ca at 2.26 to 2.32 Å", "O3": "1 Si at 1.63 Å and 3 Ca (1 at 2.36, 1 at 2.37 and 1 at 2.48 Å)", "O4": "1 H at 1.01 Å, 1 Si at 1.71 Å and 3 Ca (1 at 2.56, 1 at 2.76 and 1 at 2.92 Å)"}, "shortest_distances_of_other_pairs_Å": {"Ca–Si": 3.15, "Ca–Ca": 3.45}, "lowest_mixture_of_other_formulas": [{"formula": "Ca6Si3O11(OH)2", "space_group": "P-1", "share_of_atoms": 0.48, "formation_energy_eV_per_atom": -3.047, "structure_is_from": "the Materials Project"}, {"formula": "Ca3Si2O6(OH)2·2H2O", "space_group": "Cc", "share_of_atoms": 0.42, "formation_energy_eV_per_atom": -2.347, "structure_is_from": "the Materials Project"}, {"formula": "Ca(OH)2", "space_group": "P-3m1", "share_of_atoms": 0.1, "formation_energy_eV_per_atom": -2.018, "structure_is_from": "the Materials Project"}], "energy_above_that_mixture_meV_per_atom": -4}, "measured": ["Measured at an unlisted temperature: a = 9.179 Å, b = 10.666 Å and c = 9.487 Å (Marsh, Acta Crystallographica C, 1994; COD 9011378). The relaxed volume is 0.7% smaller. In the measured cell, the relaxed fractional coordinates put every atom but H within 0.02 Å of its measured place, and every H within 0.32 Å. A measured place of H is often rough, above all where it was found with X-rays, which hardly see H and put it too near the atom that it is bonded to.", "Measured: density 2.721 g/cm³ (α-C2SH, X-ray density).", "Measured: volume 11.61 Å³/atom (diffraction)."], "notes_on_the_results": {"notes": ["DFT reaches this structure both by itself and after a learned potential has taken the relaxation's first steps. No distortion of lower symmetry was looked for, except any that an order of spins or orbitals brings, so the crystal may be unstable against one.", "Through its 6 O, Ca1 shares edges with 4 Ca, and corners with 2 Ca (Ca–O–Ca 117 to 119°) and 5 Si. Through its 7 O, Ca2 shares edges with 4 Ca and 2 Si, and corners with 4 Ca and 1 Si. Through its 4 O, Si shares edges with 2 Ca, and corners with 6 Ca.", "The formation energy is relative to fcc Ca, H₂ molecules, diamond Si and O₂ molecules.", "The relaxed crystal is itself among the listed phases, one from the Materials Project, and the Materials Project or the COD lists a sample in its space group.", "No moments survive from a start with parallel spins.", "The band gap is direct, at Γ."]}, "run_times": {"relaxation_and_ground_state": ["The learned potential PET-MAD, first guess at the structure, which DFT may not use (80 atoms): 20 s on 4 vCPUs (Intel Xeon).", "r²SCAN single point, 3 runs (80 atoms): from 25 s (54 k-points) to 30 s (3×3×3 k-mesh, spin-polarised) on 16 vCPUs (AMD EPYC), summing to 84 s.", "r²SCAN relaxation, 2 runs (80 atoms): 22 s (8 k-points, 7 steps) and 28 s (3×3×3 k-mesh, 5 steps) on 16 vCPUs (AMD EPYC).", "r²SCAN single point with band energies, 2 runs (80 atoms, 3×3×3 k-mesh): 17 s (bands at 4 k-points) and 63 s (bands at 47 k-points) on 16 vCPUs (AMD EPYC).", "Together these used 58 vCPU-minutes."]}}